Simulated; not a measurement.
{"material": "amorphous Si₆₂C₃₈ at 2.555 g/cm³", "family": "covalent amorphous films", "design": {"base": "C", "second": "Si", "second_percent": 62, "third": null, "third_percent": 0, "fourth": null, "fourth_percent": 0, "packing": 102}, "nominal_atomic_percent": {"C": 38.0, "Si": 62.0}, "method": "One cell of this glass, which learned potentials quenched from the melt and DFT then relaxed. One cell's values scatter about the glass's. Springs hindered gas molecules from forming while it was hot, and where there is Si they also hinder any O from bonding to C or H. The density is an input. So fast a quench leaves far more dangling bonds than a real film has, and the composition may really crystallise or unmix. VASP then calculated the cells in r²SCAN+rVV10 at one k-point, without spin. A cell counts as relaxed if no force is over 0.15 eV/Å. A learned potential proposes how the ions follow a strain or a field, and directions in which it slides are pinned. That can leave one cell's modulus a fifth too high. The moduli are Voigt's averages, an upper bound. Neighbours are counted within 0.4 Å of the sum of their covalent radii but not across four-membered rings, and their means are over the atoms other than hydrogen. The mean bond length averages each kind of bond's median, and leaves out bonds to hydrogen. The formation energy is from the elements' crystals and molecules, whose runs had their own cutoff and k-meshes, with no correction. The electrons' responses are plain r²SCAN's. The spectrum is of independent electrons on a finer mesh, with the empty bands raised by HSE06's shift. The index is at 633 nm, from ε∞ in a finite field, with that spectrum's dispersion. A defect's absorption can pull a cell's index below √ε∞.", "check_against_measurements": {"summary": "Against measurements on deposited films, at their measured densities, this method's mean error, and its root-mean-square error in a change, were: Young's modulus 15% high and 31% (9 cases, and 4 with no value); index 31% high and 76% (10 cases, and 7 with no value); dielectric constant κ 4% low and 23% (13 cases, and 1 with no value). Over amorphous materials of all sorts, they were 1% high and 2% for 50 bond lengths, and 1% high and 13% for 53 coordination numbers. The index did no better than predicting no change. No formation energy or thermal conductivity was compared.", "properties": {"Young's modulus": {"bar": "missed, with an error in a change of 31%, against a bar of 22% and 143% for predicting no change", "least_change_taken_as_resolved": "37%"}, "dielectric constant κ": {"bar": "missed, with an error in a change of 23%, against a bar of 15% and 40% for predicting no change", "least_change_taken_as_resolved": "27%"}, "mean bond length": {"bar": "missed, with an error in a change of 2.7% among films, against a bar of 2% and 22% for predicting no change", "least_change_taken_as_resolved": "4%"}, "mean coordination number": {"bar": "missed, with an error in a change of 13% (15% among films), against a bar of 10% and 69% for predicting no change", "least_change_taken_as_resolved": "17%"}}, "failed": {"refractive index": "an error in a change of 76%, against a bar of 3.5% and 18% for predicting no change"}}, "atoms_in_the_cell": {"C": 38, "Si": 62}, "density_g_per_cm3": 2.555, "youngs_modulus_gpa": 198.051, "mean_coordination": 3.94, "mean_bond_length_angstrom": 2.039, "formation_energy_ev_per_atom": 0.208, "pressure_gpa": -7.142, "bulk_modulus_gpa": 92.812, "shear_modulus_gpa": 86.534, "hse06_gap_between_levels_at_gamma_ev": 0.217, "failures": ["It gave no response to a field. Its gap in r²SCAN is under 0.25 eV, which is too narrow for a finite field."], "structure_from_the_learned_potential": {"cubic_cell_side_angstrom": 11.262, "positions_angstrom": {"C": [[3.022, 5.514, 1.95], [9.828, 9.022, 7.255], [6.735, 6.288, 5.902], [8.038, 8.49, 4.551], [10.144, 5.925, 11.261], [2.667, 4.623, 7.517], [2.566, 10.023, 10.191], [8.449, 6.364, 8.521], [4.416, 8.173, 0.512], [1.361, 4.35, 4.49], [7.422, 4.172, 10.244], [1.168, 1.224, 0.336], [1.511, 4.224, 10.488], [1.542, 9.552, 7.261], [3.429, 7.436, 8.684], [11.122, 0.459, 5.897], [10.459, 8.825, 10.252], [0.453, 6.682, 8.505], [11.059, 0.208, 8.907], [0.062, 3.994, 1.937], [5.907, 4.274, 1.894], [7.262, 6.816, 0.399], [5.732, 7.018, 3.014], [10.031, 2.714, 10.92], [11.161, 9.113, 4.561], [0.295, 6.796, 2.833], [0.605, 9.694, 1.514], [1.928, 7.051, 5.727], [4.492, 5.313, 10.458], [10.138, 6.357, 5.661], [4.22, 4.967, 4.68], [2.903, 8.417, 3.028], [5.608, 1.943, 0.596], [8.604, 5.675, 3.026], [1.678, 7.194, 0.065], [3.542, 2.606, 2.939], [3.506, 11.055, 1.617], [9.584, 0.099, 0.255]], "Si": [[10.027, 0.468, 4.298], [10.684, 1.324, 7.455], [5.031, 9.88, 1.304], [5.16, 8.292, 8.73], [10.844, 4.517, 5.256], [1.856, 2.534, 3.832], [2.551, 5.246, 5.626], [0.033, 7.214, 10.311], [10.06, 7.002, 7.534], [3.136, 1.279, 8.781], [4.352, 10.634, 9.525], [4.044, 7.263, 2.125], [8.168, 9.017, 6.368], [1.569, 10.738, 8.725], [10.9, 1.074, 10.559], [8.199, 0.163, 10.229], [9.561, 1.641, 1.254], [8.495, 2.612, 9.92], [5.783, 3.904, 11.248], [3.833, 1.699, 1.289], [10.18, 9.658, 0.575], [0.465, 2.1, 1.989], [10.826, 3.596, 7.404], [9.83, 9.913, 8.972], [5.954, 4.906, 7.001], [8.659, 2.602, 7.547], [2.97, 10.283, 6.169], [6.731, 8.641, 3.013], [4.064, 5.596, 8.534], [8.403, 6.58, 4.785], [9.715, 4.117, 3.204], [1.268, 5.185, 2.772], [11.026, 4.247, 0.121], [5.228, 6.581, 4.768], [1.127, 4.842, 8.62], [0.262, 7.314, 4.688], [11.228, 9.846, 6.269], [3.267, 8.105, 4.889], [4.187, 4.363, 2.841], [8.405, 5.904, 10.489], [8.33, 8.312, 1.309], [6.371, 2.449, 2.31], [3.083, 2.798, 7.057], [1.86, 7.7, 7.571], [9.873, 6.624, 1.899], [2.7, 5.492, 0.081], [6.918, 5.84, 2.098], [2.951, 8.218, 10.473], [7.701, 4.587, 8.399], [7.035, 7.341, 7.491], [1.361, 7.994, 1.845], [1.942, 10.773, 0.572], [9.442, 9.501, 3.857], [2.96, 10.337, 3.279], [8.557, 2.113, 3.235], [5.584, 7.087, 10.791], [2.365, 2.419, 10.763], [4.846, 1.619, 3.976], [0.545, 10.389, 3.279], [4.863, 3.388, 5.61], [1.743, 1.11, 5.701], [5.991, 0.199, 11.099]]}}, "structure_relaxed_by_dft": {"cubic_cell_side_angstrom": 11.262, "positions_angstrom": {"C": [[3.019, 5.512, 1.951], [9.865, 8.984, 7.316], [6.743, 6.311, 5.874], [8.02, 8.437, 4.411], [10.142, 5.921, 11.261], [2.648, 4.606, 7.508], [2.572, 10.021, 10.197], [8.433, 6.384, 8.487], [4.422, 8.159, 0.492], [1.36, 4.348, 4.49], [7.445, 4.167, 10.232], [1.17, 1.207, 0.348], [1.511, 4.21, 10.485], [1.596, 9.556, 7.263], [3.426, 7.417, 8.67], [11.145, 0.487, 5.913], [10.449, 8.825, 10.298], [0.454, 6.678, 8.516], [11.067, 0.192, 8.916], [0.065, 3.989, 1.94], [5.903, 4.252, 1.903], [7.269, 6.806, 0.364], [5.73, 7.002, 2.98], [10.035, 2.703, 10.915], [11.141, 9.114, 4.628], [0.279, 6.805, 2.843], [0.58, 9.684, 1.555], [1.917, 7.049, 5.723], [4.496, 5.298, 10.452], [10.133, 6.363, 5.66], [4.231, 4.958, 4.685], [2.919, 8.427, 3.029], [5.63, 1.933, 0.588], [8.611, 5.645, 3.018], [1.677, 7.183, 0.072], [3.528, 2.596, 2.941], [3.512, 11.056, 1.609], [9.552, 0.103, 0.269]], "Si": [[10.128, 0.557, 4.23], [10.675, 1.345, 7.489], [5.034, 9.87, 1.264], [5.162, 8.268, 8.673], [10.841, 4.529, 5.263], [1.841, 2.541, 3.83], [2.557, 5.242, 5.616], [0.034, 7.201, 10.325], [10.06, 7.021, 7.535], [3.141, 1.263, 8.767], [4.373, 10.626, 9.526], [4.043, 7.252, 2.103], [8.129, 9.359, 6.472], [1.582, 10.751, 8.732], [10.896, 1.053, 10.574], [8.188, 0.152, 10.199], [9.575, 1.646, 1.27], [8.503, 2.603, 9.883], [5.792, 3.905, 11.238], [3.834, 1.708, 1.275], [10.157, 9.664, 0.604], [0.459, 2.093, 1.976], [10.802, 3.601, 7.412], [9.837, 9.91, 8.986], [5.972, 4.904, 6.964], [8.635, 2.602, 7.474], [2.963, 10.294, 6.122], [6.697, 8.637, 2.964], [4.06, 5.572, 8.52], [8.412, 6.586, 4.748], [9.716, 4.101, 3.211], [1.26, 5.191, 2.769], [11.025, 4.241, 0.122], [5.241, 6.571, 4.739], [1.11, 4.835, 8.624], [0.244, 7.313, 4.707], [11.249, 9.848, 6.341], [3.269, 8.076, 4.876], [4.181, 4.355, 2.848], [8.413, 5.892, 10.461], [8.279, 8.26, 1.256], [6.356, 2.422, 2.322], [3.069, 2.78, 7.045], [1.852, 7.685, 7.578], [9.855, 6.613, 1.891], [2.702, 5.478, 0.082], [6.92, 5.814, 2.091], [2.945, 8.208, 10.468], [7.694, 4.589, 8.379], [7.062, 7.432, 7.402], [1.357, 7.985, 1.854], [1.939, 10.765, 0.582], [9.367, 9.629, 4.363], [3.02, 10.361, 3.297], [8.534, 2.12, 3.239], [5.589, 7.078, 10.757], [2.361, 2.408, 10.758], [4.842, 1.578, 3.97], [0.566, 10.349, 3.33], [4.88, 3.352, 5.613], [1.76, 1.162, 5.715], [6.01, 0.19, 11.086]]}}, "run_times": ["melt and quenches on learned NEPs in LAMMPS, and an anneal on PET-MAD-S 1.6, 6 runs (100 atoms): 3,503 to 5,813 s each on 4 vCPUs (AMD EPYC).", "r²SCAN+rVV10 relaxation in VASP, 5 runs (100 atoms): 344 to 626 s each on 16 vCPUs (AMD EPYC).", "r²SCAN response to a field in VASP, 2 runs (100 atoms): 1,847 to 2,419 s each on 16 vCPUs (AMD EPYC).", "r²SCAN+rVV10 force constants in VASP, 2 runs (100 atoms): 362 to 799 s each on 16 vCPUs (AMD EPYC).", "r²SCAN+rVV10 elastic constants in VASP, 5 runs (100 atoms): 761 to 1,485 s each on 16 vCPUs (AMD EPYC).", "HSE06 levels in VASP, 3 runs (100 atoms): 82 to 323 s each on 16 vCPUs (AMD EPYC, Intel Xeon).", "r²SCAN optical spectrum in VASP, 3 runs (100 atoms): 497 to 829 s each on 16 vCPUs (AMD EPYC).", "r²SCAN response to a field in VASP, with no result: 63 s on 16 vCPUs (AMD EPYC)."]}